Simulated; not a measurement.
{"formula": "Sr2PdIrO6", "space_group": "C2/m", "property": "magnetic ordering temperature, exchange couplings and magnons", "method": {"name": "r²SCAN fit to collinear orders' energies, with a classical Monte Carlo", "program": "The DFT code and UppASD 6.0.2", "known_error": "On insulators in our tests, it came within a quarter of the measured ordering temperature for 8 of 17, and was mostly too high."}, "notes": ["The couplings are from the energies of collinear orders, with the relaxed crystal held. 18 runs were made, in cells of up to 40 atoms. The k-meshes have 40 to 80 points.", "The magnons are from linear spin-wave theory without anisotropy.", "The Curie–Weiss temperature is much rougher than an ordering temperature, and can have the wrong sign where couplings compete.", "A coupling's neighbours are the number of such pairs that an atom of its first site has, on average.", "With the same couplings, quantum spins S would have mean-field and Curie–Weiss temperatures (S + 1)/S times as large as these classical ones.", "The values leave out spin–orbit coupling.", "The remaining notes are on the crystal's structure and ground state.", "With spin–orbit coupling a gap in r²SCAN is usually too narrow, so it needn't be nearer the real one than the gap without.", "The magnetic orders were compared without spin–orbit coupling, which is strong on Ir, and can change which is lowest.", "r²SCAN can choose the wrong magnetic order, or give one to a crystal that really has none."], "caution": "Some of these results are doubtful; see the notes after them.", "structure": {"cell": {"a": 10.557, "b": 5.388, "c": 5.042, "beta": 109.39}, "sites": [["Sr", "4i", 0.2284, 0, 0.7118], ["Pd", "2a", 0, 0, 0], ["Ir", "2d", 0, 0.5, 0.5], ["O", "4i", 0.326, 0, 0.2273], ["O", "8j", 0.0723, 0.2485, 0.3083]], "relaxed_in": "r²SCAN", "starting_structure": "a calculated one from the Alexandria database"}, "values": {"neel_temperature_K": 64, "mean_field_temperature_K": 94, "curie_weiss_temperature_K": -75, "model_keeps_the_order": true, "magnon_bandwidth_meV": 20, "fastest_magnon_speed_km_per_s": 10.0, "slowest_magnon_speed_km_per_s": 2.2, "mean_spins_with_what_they_induce_μB": {"Ir": 3.0}, "chief_couplings": [{"pair": "Ir–Ir", "distance_Å": 5.04, "neighbours": 2, "spins": "opposed", "J_meV": -4.54}, {"pair": "Ir–Ir", "distance_Å": 5.39, "neighbours": 2, "spins": "parallel", "J_meV": 2.62}, {"pair": "Ir–Ir", "distance_Å": 5.93, "neighbours": 4, "spins": "opposed", "J_meV": -1.09}, {"pair": "Ir–Ir", "distance_Å": 6.55, "neighbours": 4, "spins": "parallel", "J_meV": -0.7}, {"pair": "Ir–Ir", "distance_Å": 7.38, "neighbours": 4, "spins": "opposed", "J_meV": -2.09}]}, "ground_state": {"method": "r²SCAN", "program": "dft", "energy_above_hull_meV_per_atom": 29, "magnetic_order": "antiferromagnetic"}, "notes_on_the_results": {"notes": ["They are fitted to E = −Σ J e·e over pairs of unit vectors, so a positive J favours parallel spins. There are 6 couplings, out to 8.8 Å, which take in those of longer bonds. Of the couplings, 1 is too small to tell from none, and taken as none. The fit misses the energies by 0.77 meV per spin, where those energies span 22 meV per spin. So large a misfit could hide weak couplings that matter, so the results are rough.", "All of one atom's couplings add up to: Ir +24.3 meV. In such a sum each counts as positive where it favours this order. In the model, parallel spins lie 22 meV per spin above this order, with the structure held.", "In the model this order is stable against every small turn, so no spiral, canting or other order lies lower.", "The remaining notes are on the crystal's structure and ground state.", "Without a U, the gap in r²SCAN of a compound with moments on an open d shell can be several times too narrow."]}, "run_times": {"this_property": ["r²SCAN single point, 18 runs (spin-polarised): from 11 s (20 atoms, 72 k-points) to 82 s (40 atoms, 45 k-points) on 16 vCPUs (AMD EPYC), summing to 7.2 min.", "UppASD, classical Heisenberg Monte Carlo temperature scan with the model's ground state and spin waves (2 spins and 16 couplings per cell, supercells of some thousands of spins): 22 s on 16 vCPUs (AMD EPYC).", "Together these used 2.0 vCPU-hours."]}}